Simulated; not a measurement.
{"formula": "Y2Pt9Al", "space_group": "Cmmm", "property": "relaxed structure and formation energy", "method": {"name": "r²SCAN", "program": "our DFT code", "known_error": "On alloys and other crystals with few anions or none in our tests, it missed measured formation enthalpies by 0.05 eV per atom and volumes by 1.5% on average. Its competing phases and elements may have used any of our builds. Put on one zero, their energies agreed within 0.13 meV per atom in nine of ten, but about one magnetic run in fifty ended in another state."}, "notes": ["A learned potential took the relaxation's first steps, and DFT finished it. No distortion of lower symmetry was looked for, except any that an order of spins or orbitals brings, so the crystal may be unstable against one.", "The values with spin–orbit coupling rest on a further run, with no atom moved. All the others leave it out. In our tests on six compounds, our DFT code and VASP differed by 0.01 eV per atom on average in the coupling's effect on the formation energy.", "The hull is built from a list of measured and predicted phases of these elements, in the same method. Most of those were relaxed by a learned potential and then loosely by DFT, which in a few left the potential's cell as it was.", "In our tests the cohesive energies of 22 transition metals missed by 0.4 eV per atom on average, and a compound carries its elements' errors in proportion.", "The states at the Fermi level are averaged over about 0.1 eV.", "A label such as Pt1 counts that element's sites, in the structure's order.", "The formation energy is relative to hcp Y (ferromagnetic in r²SCAN, unlike the real metal; the moments lower that metal by about 40 meV per Y atom), fcc Pt and fcc Al.", "Our list of phases has no other structure of this formula, so none was compared."], "structure": {"cell": {"a": 5.392, "b": 8.938, "c": 8.881}, "sites": [["Y", "4k", 0, 0, 0.2324], ["Pt", "2b", 0.5, 0, 0], ["Pt", "4e", 0.25, 0.25, 0], ["Pt", "4f", 0.25, 0.25, 0.5], ["Pt", "8n", 0, 0.3372, 0.2549], ["Al", "2c", 0.5, 0, 0.5]], "relaxed_in": "r²SCAN", "before_relaxation": {"source": "a guess, made by putting other elements into a known structure and scaling its cell", "space_group": "Cmmm", "cell": {"a": 5.392, "b": 9.17, "c": 8.579}, "sites": [["Y", "4k", 0, 0, 0.2352], ["Pt", "2b", 0.5, 0, 0], ["Pt", "4e", 0.25, 0.25, 0], ["Pt", "4f", 0.25, 0.25, 0.5], ["Pt", "8n", 0, 0.3308, 0.2497], ["Al", "2c", 0.5, 0, 0.5]]}}, "values": {"formation_energy_eV_per_atom": -0.907, "energy_above_hull_meV_per_atom": 43, "cohesive_energy_eV_per_atom": 6.15, "band_gap_eV": 0.0, "states_at_fermi_level_per_eV_per_atom": 0.49, "unenhanced_sommerfeld_coefficient_mJ_per_K2_per_mol_of_atoms": 1.17, "density_g_per_cm3": 15.21, "volume_Å3_per_atom": 17.83, "magnetic_order": "none", "formation_energy_with_spin_orbit_eV_per_atom": -0.88, "band_gap_with_spin_orbit_eV": 0.0, "states_at_fermi_level_with_spin_orbit_per_eV_per_atom": 0.52, "dimensions_of_bonding": 3, "is_polar": false, "nearest_neighbours_Å": {"Pt–Al": 2.61, "Pt–Pt": 2.61, "Y–Pt": 3.02}, "neighbours": {"Y": "16 Pt at 3.02 to 3.53 Å and 2 Al at 3.59 Å", "Pt1": "8 Pt (4 at 2.61 and 4 at 2.69 Å) and 4 Y at 3.40 Å [icosahedron]", "Pt2": "8 Pt (2 at 2.61, 2 at 2.70 and 4 at 2.75 Å) and 4 Y at 3.33 Å [icosahedron]", "Pt3": "2 Al at 2.61 Å, 6 Pt (4 at 2.68 and 2 at 2.70 Å) and 4 Y at 3.53 Å", "Pt4": "1 Al at 2.62 Å, 8 Pt at 2.68 to 3.11 Å and 3 Y (1 at 3.02 and 2 at 3.07 Å)", "Al": "8 Pt (4 at 2.61 and 4 at 2.62 Å) and 4 Y at 3.59 Å [distorted icosahedron]"}, "lowest_mixture_of_other_formulas": [{"formula": "YPt3", "space_group": "Pm-3m", "share_of_atoms": 0.667, "formation_energy_eV_per_atom": -1.057, "structure_is_from": "the Materials Project"}, {"formula": "Pt3Al", "space_group": "P4/mbm", "share_of_atoms": 0.333, "formation_energy_eV_per_atom": -0.736, "structure_is_from": "the Materials Project"}], "energy_above_that_mixture_meV_per_atom": 43}, "notes_on_the_results": {"notes": ["No lower state came from starting with parallel or opposed spins."]}, "run_times": {"relaxation_and_ground_state": ["The learned potential PET-MAD, first guess at the structure, which DFT may not use (12 atoms): 13 s on 4 vCPUs (AMD EPYC).", "Our DFT code, r²SCAN single point, 9 runs (12 atoms): from 13 s (144 k-points, light settings) to 33 s (384 k-points) on 4 vCPUs (Intel Xeon), summing to 3.4 min.", "Our DFT code, r²SCAN single point, 4 runs (spin-polarised, light settings): from 7 s (12 atoms, 144 k-points) to 49 s (24 atoms, 96 k-points) on 16 vCPUs, summing to 1.9 min.", "Our DFT code, r²SCAN relaxation (12 atoms, 180 k-points, 5 steps): 15 s on 16 vCPUs (Intel Xeon).", "Our DFT code, r²SCAN single point with band energies (12 atoms, 240 k-points, bands at 193 k-points): 10 s on 16 vCPUs (AMD EPYC).", "Our DFT code, r²SCAN single point with density of states (12 atoms, 108 k-points, 864-point k-mesh for the density of states): 9 s on 16 vCPUs (AMD EPYC).", "Our DFT code, r²SCAN+SOC single point with density of states (12 atoms, 108 k-points, 864-point k-mesh for the density of states): 43 s on 16 vCPUs (Intel Xeon).", "Together these used 66 vCPU-minutes."]}}